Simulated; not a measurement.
{"formula": "PdS", "space_group": "P4_2/m", "property": "Bader charges", "method": {"name": "r²SCAN, with Bader's analysis of the density", "program": "our DFT code", "known_error": "In our tests on over 100 crystals, our DFT code's and VASP's mean charges of an element differed by 0.01 e in the median, and by about 0.3 e at most, in perchlorates, where our DFT code's match a calculation with all the electrons."}, "notes": ["A Bader charge is not an oxidation state: in a salt it's usually smaller, and in an alloy it also counts how the atoms share the space.", "Our own script averages the atoms' charges, and gives any maximum of the density on a bond between two like atoms of a non-metal or metalloid to those atoms."], "caution": "The crystal's structure or ground state is in some doubt; see the notes after the results.", "values": {"mean_charges_e": {"Pd": 0.4, "S": -0.4}, "mean_basin_volumes_Å3": {"Pd": 17.2, "S": 17.6}}, "structure": {"cell": {"a": 6.474, "c": 6.636}, "sites": [["Pd", "2c", 0, 0.5, 0], ["Pd", "2e", 0, 0, 0.25], ["Pd", "4j", 0.468, 0.2574, 0], ["S", "8k", 0.193, 0.308, 0.2287]], "relaxed_in": "r²SCAN", "starting_structure": "a measured one from the Crystallography Open Database"}, "ground_state": {"method": "r²SCAN", "program": "our DFT code", "energy_above_hull_meV_per_atom": 0, "magnetic_order": "none"}, "notes_on_the_results": {"notes": ["The remaining notes are on the crystal's structure and ground state.", "In r²SCAN, a gap as narrow as this crystal's is often half the real one, or less."]}, "run_times": {"this_property": ["Our DFT code, r²SCAN single point with Bader charges (16 atoms, 128 k-points): 32 s on 4 vCPUs (Intel Xeon)."]}}